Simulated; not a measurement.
{"formula": "UI2F", "space_group": "R3m", "property": "magnetic ground state among collinear orders", "method": {"name": "r²SCAN+rVV10", "program": "dft", "known_error": "On compounds of Ce, Yb and the actinides in our tests, it told rightly whether a magnet has a net moment or is an antiferromagnet in 29 of 41, and gave moments to 30 of 43 that have no magnetic order. Its competing phases and elements may have used any of our builds. Put on one zero, their energies agreed within 0.13 meV per atom in nine of ten, but about one magnetic run in fifty ended in another state."}, "notes": ["The moments are spins alone, and a site's is that within a sphere whose radius is about 0.4 of its atom's shortest bond.", "The values with spin–orbit coupling rest on a further run, with no atom moved and the spins started along c. All the others leave it out. A small change in an actinide's spin doesn't show that the coupling matters little.", "A partly filled 5f shell has several states in r²SCAN, and a calculation can end in one that is up to 0.1 eV per atom above the lowest, with another gap and another ranking of the magnetic orders.", "The moments on uranium are the spins alone, without the orbital moment, which opposes the spin and is usually as large or larger. The real moments on uranium, and their order, may be quite different, or they may vanish.", "r²SCAN puts the filled 5f levels of uranium too high and the empty ones too low, so the real gap may be much wider than r²SCAN's, as it was by 1.5 to 2 eV in our tests of three dioxides.", "With spin–orbit coupling a gap in r²SCAN+rVV10 is usually too narrow, so it needn't be nearer the real one than the gap without."], "caution": "Some of these results are doubtful; see the notes after them.", "structure": {"cell": {"a": 4.248, "c": 23.457}, "sites": [["U", "3a", 0, 0, 0], ["I", "3a", 0, 0, 0.2396], ["I", "3a", 0, 0, 0.4272], ["F", "3a", 0, 0, 0.6667]], "relaxed_in": "r²SCAN+rVV10", "starting_structure": "a calculated one from the Alexandria database"}, "values": {"magnetic_order": "ferromagnetic", "kind_of_order_is_decided_in_this_method": false, "net_moment_μB_per_formula_unit": 3.0, "magnetisation_T": 0.29, "site_moments_μB": {"U": 2.52}, "with_spin_orbit": {"sizes_of_spin_moments_μB": {"U": 2.4}, "net_spin_moment_μB_per_formula_unit": 2.9}, "without_it_on_the_same_k_points": {"sizes_of_spin_moments_μB": {"U": 2.52}, "net_spin_moment_μB_per_formula_unit": 3.0}, "list_of_orders_from_another_structure_or_filling": [{"order": "spins opposed in 2/3 of the U–U pairs at 4.25 Å, 2/3 at 7.36 Å and 1/3 at 8.18 Å", "energy_meV_per_magnetic_atom": -386}, {"order": "spins opposed in 2/3 of the U–U pairs at 4.25 Å, 2/3 at 7.36 Å and 2/3 at 8.18 Å", "energy_meV_per_magnetic_atom": -386}, {"order": "spins opposed in 2/3 of the U–U pairs at 4.25 Å, 1/3 at 7.36 Å and 1/3 at 8.18 Å", "energy_meV_per_magnetic_atom": -386}, {"order": "parallel spins", "energy_meV_per_magnetic_atom": 0}]}, "ground_state": {"method": "r²SCAN+rVV10", "program": "dft", "energy_above_hull_meV_per_atom": 0}, "notes_on_the_results": {"notes": ["By their coarse meshes of k-points, the list's energies can be several meV off.", "The magnetic order is undecided, since an order that lay near or below parallel spins in rougher runs has no final run on this structure. The values are for the lowest that has one.", "This is the lowest state found from 14 collinear starts. The list's distances and energies, per U, are from rougher runs with fewer k-points, on the structure to which parallel spins first relaxed. With the two compared states relaxed and with the full k-points, the best other state lies 4.2 meV per U higher. The gap depends on the magnetic order: on the k-points of the final runs in r²SCAN+rVV10, an order with opposed spins at +4.2 meV per U has a gap about 0.3 eV wider than the given order's. The list leaves out further states, from +0.7 up. In the list, the state at 0 is a metal.", "Parallel spins gain 393 meV per U on leaving the crystal's symmetry, under which the electrons share a degenerate level's orbitals equally. That comes from filling some of those orbitals rather than others, together with the distortion, and mostly from the filling if the atoms hardly move.", "Spin–orbit coupling, which the search of orders leaves out, splits an f shell's levels by itself, so the real crystal may gain nothing by distorting.", "A distortion to a lower symmetry shifts atoms by up to 0.02 Å, which is averaged out in the structure that is given. Before that averaging, U has 3 F (2 at 2.44 and 1 at 2.48 Å).", "Another order, which lay 0.7 meV per U above parallel spins in the rougher runs, has no final run on this state's structure. So their lead may be smaller.", "The list is from before parallel spins gained 393 meV per U, so its differences hold much of that gain, and aren't couplings of the spins."]}}